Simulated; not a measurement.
{"molecule": "SnI2", "what": "The cross section and rate for the ionisation of tin diiodide by electrons, with its polarisability, in the gas", "formula": "I2Sn", "about": "Each species is calculated as one molecule in vacuum, in its lowest form found. Molecules are chosen to fill series, and some have never been made.", "series": ["The ions of MI2, in the gas", "The ions of SnIX, in the gas", "The ions of SnX2, in the gas", "The ions of SnHₙI2, in the gas", "The ions of SnH₂₋ₙIₙ, in the gas", "The ions of SnMeₙI2, in the gas", "The ions of SnMe₂₋ₙIₙ, in the gas", "The ions of SnFₙI2, in the gas", "The ions of SnF₂₋ₙIₙ, in the gas", "The ions of SnClₙI2, in the gas", "The ions of SnCl₂₋ₙIₙ, in the gas", "The ions of SnBrₙI2, in the gas", "The ions of SnBr₂₋ₙIₙ, in the gas", "The ions of SnIₙ, in the gas"], "method": {"structure": "The lowest form found of the neutral, a singlet, from starts that the learned potential OrbMol-v2 proposed. It was relaxed in ωB97X-D3(BJ), in PySCF.", "cross_section": "The binary-encounter-Bethe (BEB) model of Kim and Rudd (Phys. Rev. A 50, 3954), a formula with no fitted constant, on the binding and kinetic energies of Hartree–Fock orbitals from PySCF 2.15.1. Those are in def2-TZVP. The level with the largest share (91%) of the orbital that ωB97X-D3(BJ)'s ion lacks is moved to ωB97M-V's vertical ionisation energy, as is any that lies above that, and the others keep Hartree–Fock's energies, which are often too deep. The rates depend strongly on those levels, so they're rougher than the peak. It's the total over all the ions that a collision gives, but leaves out excitation followed by autoionisation. Orbitals of like energies are listed together. Atoms beyond Ne have that basis uncontracted, and SBKJC core potentials, after Huo and Kim (Chem. Phys. Lett. 319, 576). Ionisation from those cores is left out.", "on_G₀W₀'s_levels": "The same sum, on ωB97X-D3(BJ)'s orbitals in that basis, with their binding energies from PySCF's G₀W₀ (density-fitted, by analytic continuation), and with no level moved. Each estimates a band of the photoelectron spectrum, without spin–orbit coupling, though beyond about 20 eV a real band often breaks up into satellites. Levels that DFT puts deeper than 40 eV only keep DFT's energies, and are marked so. A level's make-up is Löwdin's, in the free atoms' orbitals.", "dipole_and_polarisability": "ωB97M-V without its VV10 term, in PySCF, with all electrons in x2c-TZVPPall and diffuse functions. The polarisability is the electronic part alone, from the dipole in small static fields."}, "checks_against_measurements": ["On 13 measured peak cross sections of main-group molecules (etchants, CO2 and halides of Si, Ga, Ge and Sn), BEB on Hartree–Fock's levels is off by a mean of 1.54 Å² (20.6%), and it misses the limits that were set beforehand (20% in values, 50% in their differences, and 85% of those with the right sign). Its mean signed error is -9.8%, and its largest is 3.71 Å². Its differences between related molecules are 38% off, and 10 of the 11 that are clearly not zero have the right sign. On those 13, BEB on G₀W₀'s levels is off by 22.7%, and misses the limits too. On 7 more (alcohols, oxides of nitrogen and C2H2), which are too few to judge, the two are off by 12.5% and 20.6%, or 16.1% and 19.5% with a rough value for SiMe4.", "The rates, and the cross sections away from the peak, aren't checked.", "On 240 measured photoelectron bands up to 20 eV, of 50 small closed-shell molecules with no metal (matched in order), G₀W₀ is off by a mean of 0.24 eV (1.6%) and at most 1.0 eV, which passes the limit of 3% that was set beforehand. On 58 measured first bands of closed shells, many with heavy atoms, G₀W₀ is off by a mean of 0.15 eV (1.3%) and at most 0.5 eV, which passes the limit of 3% that was set beforehand. Radicals' aren't checked.", "On 16 measured polarisabilities (of hydrides, halides, three metallocenes and OsO4), ωB97M-V is off by a mean of 0.31 Å³ (3.6%), which passes the limit of 6% that was set beforehand, as do its trends. It had no case like this one, so this counts as unchecked."], "vertical_ionisation_energy_eV": {"ωB97M-V": 8.86, "PBE0-D3(BJ)": 8.73, "r²SCAN-D4": 8.68, "B2GP-PLYP-D3(BJ)": 8.79, "CCSD(T)": 8.83}, "Hartree–Fock_orbitals_[binding_eV,kinetic_eV,electrons]": [[9.1, 12.4, 2, "moved to the ionisation energy"], [9.7, 13.9, 2], [10.1, 12.8, 2], [10.8, 11.4, 2], [11.1, 11.0, 2], [11.7, 12.5, 2], [16.1, 9.3, 2], [23.9, 10.3, 2], [24.6, 9.0, 2]], "BEB_cross_section_Å²": {"10 eV": 0.382, "12 eV": 2.19, "15 eV": 5.39, "20 eV": 9.32, "30 eV": 13.3, "50 eV": 15.1, "70 eV": 14.6, "100 eV": 13.1, "200 eV": 9.29, "500 eV": 5.0, "1000 eV": 2.92}, "its_peak": {"eV": 50, "Å²": 15.1}, "BEB_rate_coefficient_for_Maxwellian_electrons_m³_per_s": {"kT = 2 eV": {"value": 1e-15, "with_the_methods'_highest_and_lowest_ionisation_energies": [1e-15, 1.1e-15]}, "kT = 3 eV": {"value": 6.8e-15, "with_the_methods'_highest_and_lowest_ionisation_energies": [6.8e-15, 7e-15]}, "kT = 5 eV": {"value": 3.6e-14, "with_the_methods'_highest_and_lowest_ionisation_energies": [3.6e-14, 3.6e-14]}, "kT = 10 eV": {"value": 1.5e-13, "with_the_methods'_highest_and_lowest_ionisation_energies": [1.5e-13, 1.5e-13]}}, "on_G₀W₀'s_levels": {"G₀W₀_levels_[binding_eV,kinetic_eV,electrons,make-up]": [[9.1, 12.9, 2, "61% I 5p"], [9.4, 14.1, 2, "100% I 5p"], [9.7, 13.0, 2, "99% I 5p"], [10.3, 11.4, 2, "85% I 5p"], [10.6, 11.1, 2, "79% I 5p"], [11.2, 12.5, 2, "78% I 5p"], [15.1, 9.4, 2, "57% Sn 5s, 30% I 5p"], [20.7, 10.5, 2, "90% I 5s"], [21.3, 9.1, 2, "81% I 5s"]], "BEB_cross_section_Å²": {"10 eV": 0.467, "12 eV": 2.64, "15 eV": 6.0, "20 eV": 10.2, "30 eV": 14.5, "50 eV": 16.3, "70 eV": 15.6, "100 eV": 14.0, "200 eV": 9.85, "500 eV": 5.28, "1000 eV": 3.08}, "its_peak": {"eV": 50, "Å²": 16.3}, "BEB_rate_coefficient_for_Maxwellian_electrons_m³_per_s": {"kT = 2 eV": 1.2e-15, "kT = 3 eV": 7.7e-15, "kT = 5 eV": 4e-14, "kT = 10 eV": 1.6e-13}, "agreement": "Its first level, at 9.05 eV, is 1% below ωB97M-V's vertical ionisation energy without its spin–orbit shift. Its peak is 8% above that on Hartree–Fock's levels, and its rate at kT = 3 eV is 13% above theirs."}, "in_ωB97M-V": {"dipole_moment_D": 2.41, "mean_polarisability_Å³": 17.4}, "atoms_in_ωB97X-D3(BJ)_Å": "Sn 0.000 0.000 0.000; I 2.032 -1.703 0.318; I -0.212 0.847 2.524", "run_times": ["ωB97X-D3(BJ) relaxations of a neutral species, with its vibrations, and its single points in four functionals and with spin–orbit coupling, and its ions at that structure, its Hartree–Fock orbitals and its dipole in small fields, in PySCF (3 atoms): 389 s on 4 vCPUs (AMD EPYC).", "ωB97X-D3(BJ) single points of a neutral and its cation, with the neutral's Hartree–Fock orbitals and G0W0 levels, in PySCF (3 atoms): 69 s on 4 vCPUs (Intel Xeon)."]}